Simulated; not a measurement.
{"formula": "Y4RuIr", "space_group": "C2/c", "property": "orbital make-up of the electronic states", "method": {"name": "r²SCAN, with Löwdin's projections of the states", "program": "our DFT code", "known_error": "In our tests on 61 crystals, our DFT code and VASP agreed within 0.05 eV on a centre and 1 point on a share nine times in ten, but another choice of orbitals often changes a share by 10 to 60% of itself, and typically moves a centre by 0.1 eV, or by 0.3 for an early metal's d and 0.7 for a metal's p."}, "notes": ["Our DFT code projects the states on free atoms' orbitals, made orthogonal by Löwdin's method, and our own script averages over energy, so counts and shares are approximate.", "A shell's centre is the mean energy of the middle 80% of its filled states, over all its element's atoms, and its marks are the means around their 10% and 90% points. Its count includes its share of the bonds, so a formally empty shell has one too.", "Energies are from the Fermi level, and states are counted down to −12 eV, or −17 for Y 4d. A shell may have gaps between its marks, so its centre is a mean and needn't be a level. Weight in a distant band can pull a mark far out, and the centre too.", "Densities of states are of both spins, and are converged to about 5%, except beside narrow peaks and in dips. Those at the Fermi level are averaged over about 0.1 eV, so beside a steep edge they take in its tail.", "The rest of the states lies in shells that aren't named, such as most elements' outer s, or in no orbital, as between the atoms. Most metals' empty p shells aren't projected on, so their neighbours' counts and shares take in part of that weight.", "The d shell of Y is wide enough to take in part of the neighbours' states, so its weight in the filled states and at the Fermi level can be too high.", "These states are calculated without spin–orbit coupling, which would split Ir 5d."], "values": {"filled_shells": {"Y 4d": {"electrons_per_atom": 2.0, "centre_eV": -2.08, "lower_mark_eV": -3.5, "upper_mark_eV": -0.4}, "Ru 4d": {"electrons_per_atom": 7.6, "centre_eV": -2.08, "lower_mark_eV": -3.1, "upper_mark_eV": -1.1}, "Ir 5d": {"electrons_per_atom": 8.1, "centre_eV": -2.74, "lower_mark_eV": -3.3, "upper_mark_eV": -1.8}}, "states_at_the_fermi_level_per_eV_per_atom": 0.63, "mean_states_per_eV_per_atom_in_ranges_from_the_fermi_level": {"−1.5 to 0 eV": 0.65, "−0.3 to 0 eV": 0.63, "0 to 0.3 eV": 0.98, "0 to 1.5 eV": 1.01}, "shares_at_the_fermi_level_percent": {"Y 4d": 70, "Ru 4d": 6, "Ir 5d": 5, "the rest": 20}, "states_at_the_fermi_level_per_eV_per_atom_of_its_element": {"Y 4d": 0.66, "Ru 4d": 0.21, "Ir 5d": 0.18}}, "structure": {"cell": {"a": 8.97, "b": 12.962, "c": 6.344, "beta": 125.11}, "sites": [["Y", "8f", 0.1323, 0.1765, 0.0998], ["Y", "8f", 0.196, 0.4374, 0.2641], ["Ru", "4e", 0, 0.0008, 0.25], ["Ir", "4e", 0, 0.6351, 0.25]], "relaxed_in": "r²SCAN", "starting_structure": "a calculated one from the Alexandria database"}, "ground_state": {"method": "r²SCAN", "program": "our DFT code", "energy_above_hull_meV_per_atom": 10, "magnetic_order": "none"}, "notes_on_the_results": {"notes": ["Within 1.5 eV of the Fermi level the density of states, per eV and atom and averaged over about 0.1 eV, is highest (1.27) at the upper end of that range. Within 1.5 eV of the Fermi level it is lowest (0.44) at −0.50 eV."]}, "run_times": {"this_property": ["Our DFT code, r²SCAN single point with density of states (12 atoms, 7×7×7 k-mesh, 12×12×12 k-mesh for the density of states): 2.2 min on 16 vCPUs (Intel Xeon)."]}}